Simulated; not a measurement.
{"formula": "Y2MnRh4As3", "space_group": "P-4m2", "property": "relaxed structure and formation energy", "method": {"name": "r²SCAN", "program": "dft", "known_error": "On magnetic metals in our tests, it missed measured formation enthalpies by 0.08 eV per atom and volumes by 2% on average. Its competing phases and elements may have used any of our builds. Put on one zero, their energies agreed within 0.13 meV per atom in nine of ten, but about one magnetic run in fifty ended in another state."}, "notes": ["A learned potential took the relaxation's first steps, and DFT finished it. No distortion of lower symmetry was looked for, except any that an order of spins or orbitals brings, so the crystal may be unstable against one.", "The hull is built from a list of measured and predicted phases of these elements, in the same method. Most of those were relaxed by a learned potential and then loosely by DFT, which in a few left the potential's cell as it was.", "In our tests the cohesive energies of 22 transition metals missed by 0.4 eV per atom on average, and a compound carries its elements' errors in proportion.", "The states at the Fermi level are averaged over about 0.1 eV.", "A label such as Rh1 counts that element's sites, in the structure's order.", "Our list of phases has no other structure of this formula, so none was compared.", "r²SCAN can give a metal moments that are too large, or that the real one lacks, and can choose the wrong order."], "structure": {"cell": {"a": 4.094, "c": 10.367}, "sites": [["Y", "2g", 0, 0.5, 0.2545], ["Mn", "1a", 0, 0, 0], ["Rh", "1c", 0.5, 0.5, 0.5], ["Rh", "1d", 0, 0, 0.5], ["Rh", "2g", 0, 0.5, 0.8663], ["As", "1b", 0.5, 0.5, 0], ["As", "2g", 0, 0.5, 0.6385]], "relaxed_in": "r²SCAN", "before_relaxation": {"source": "a calculated one from the Alexandria database", "space_group": "P-4m2", "cell": {"a": 4.088, "c": 10.593}, "sites": [["Y", "2g", 0, 0.5, 0.2531], ["Mn", "1a", 0, 0, 0], ["Rh", "1c", 0.5, 0.5, 0.5], ["Rh", "1d", 0, 0, 0.5], ["Rh", "2g", 0, 0.5, 0.8625], ["As", "1b", 0.5, 0.5, 0], ["As", "2g", 0, 0.5, 0.6376]]}}, "values": {"formation_energy_eV_per_atom": -0.954, "energy_above_hull_meV_per_atom": 59, "cohesive_energy_eV_per_atom": 5.14, "band_gap_eV": 0.0, "states_at_fermi_level_per_eV_per_atom": 0.47, "unenhanced_sommerfeld_coefficient_mJ_per_K2_per_mol_of_atoms": 1.12, "density_g_per_cm3": 8.31, "volume_Å3_per_atom": 17.37, "magnetic_order": "antiferromagnetic", "kind_of_order_is_decided_in_this_method": true, "net_moment_μB_per_formula_unit": 0.0, "dimensions_of_bonding": 3, "is_polar": false, "nearest_neighbours_Å": {"Rh–As": 2.36, "Mn–Rh": 2.47, "Y–As": 3.1}, "neighbours": {"Y": "6 As (4 at 3.10 and 2 at 3.34 Å), 8 Rh (4 at 3.15 and 4 at 3.27 Å) and 2 Mn at 3.34 Å [YAs₆ trigonal prism; 1 more As at 3.98 Å]", "Mn": "4 Rh at 2.47 Å, 4 As at 2.89 Å and 4 Y at 3.34 Å", "Rh1 and Rh2": "4 As at 2.50 Å, 4 Rh at 2.89 Å and 4 Y at 3.27 Å [RhAs₄ tetrahedron]", "Rh3": "3 As (1 at 2.36 and 2 at 2.47 Å), 2 Mn at 2.47 Å and 4 Y at 3.15 Å", "As1": "4 Rh at 2.47 Å, 4 Mn at 2.89 Å and 4 Y at 3.34 Å", "As2": "5 Rh (1 at 2.36 and 4 at 2.50 Å) and 4 Y at 3.10 Å"}, "lowest_mixture_of_other_formulas": [{"formula": "Y6Rh20As13", "space_group": "P-3", "share_of_atoms": 0.377, "formation_energy_eV_per_atom": -0.912, "structure_is_by_analogy": true}, {"formula": "Mn5Rh6As", "space_group": "Immm", "share_of_atoms": 0.24, "formation_energy_eV_per_atom": -0.487, "structure_is_by_analogy": true}, {"formula": "YAs", "space_group": "Fm-3m", "share_of_atoms": 0.21, "formation_energy_eV_per_atom": -1.816, "structure_is_from": "the Materials Project"}, {"formula": "Y3Rh7As4", "space_group": "C2/m", "share_of_atoms": 0.174, "formation_energy_eV_per_atom": -0.99, "structure_is_from": "Alexandria"}], "energy_above_that_mixture_meV_per_atom": 59}, "notes_on_the_results": {"notes": ["Through its 6 As, Y shares faces with 2 Y, edges with 2 Y, 2 Mn and 9 Rh, and corners with 8 Y (Y–As–Y 129 to 138°), 4 Mn and 10 Rh. Through its 4 As, Mn shares edges with 4 Y, 4 Mn and 4 Rh, and corners with 8 Y, 4 Mn (Mn–As–Mn 180°) and 8 Rh. Through their 4 As, Rh1 and Rh2 each share edges with 4 Y and 4 Rh, and corners with 8 Y and 8 Rh (Rh–As–Rh 110 to 125°). Through its 3 As, Rh3 shares edges with 5 Y and 2 Mn, and corners with 2 Y, 4 Mn and 10 Rh (Rh–As–Rh 108 to 125°).", "The formation energy is relative to hcp Y (ferromagnetic in r²SCAN, unlike the real metal; the moments lower that metal by about 40 meV per Y atom), antiferromagnetic δ-Mn (lower in r²SCAN than its usual form), fcc Rh and black As (not its usual form)."]}, "run_times": {"relaxation_and_ground_state": ["The learned potential PET-OMat, first guess at the structure, which DFT may not use (10 atoms): 9 s on 4 vCPUs (AMD EPYC).", "r²SCAN single point, 4 runs (10 atoms, spin-polarised): from 18 s (64 k-points) to 38 s (486 k-points) on 4 vCPUs (AMD EPYC), summing to 96 s.", "r²SCAN single point, 9 runs (spin-polarised): from 8 s (10 atoms, 512 k-points, light settings) to 1.7 min (40 atoms, 128 k-points, light settings) on 16 vCPUs, summing to 5.2 min.", "r²SCAN relaxation, 2 runs (spin-polarised, 6 steps): 21 s (10 atoms, 256 k-points) and 57 s (20 atoms, 128 k-points) on 16 vCPUs (AMD EPYC).", "r²SCAN single point with band energies (20 atoms, 294 k-points, bands at 72 k-points, spin-polarised): 65 s on 16 vCPUs (AMD EPYC).", "Together these used 2.2 vCPU-hours."]}}